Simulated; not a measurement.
{"formula": "Sr2Ir2Zn3Ga", "space_group": "Cm", "property": "relaxed structure and formation energy", "method": {"name": "r²SCAN", "program": "our DFT code", "known_error": "On alloys and other crystals with few anions or none in our tests, it missed measured formation enthalpies by 0.05 eV per atom and volumes by 1.5% on average. Its competing phases and elements may have used any of our builds. Put on one zero, their energies agreed within 0.13 meV per atom in nine of ten, but about one magnetic run in fifty ended in another state."}, "notes": ["The values with spin–orbit coupling rest on a further run, with no atom moved. All the others leave it out. In our tests on six compounds, our DFT code and VASP differed by 0.01 eV per atom on average in the coupling's effect on the formation energy.", "The hull is built from a list of measured and predicted phases of these elements, in the same method. Most of those were relaxed by a learned potential and then loosely by DFT, which in a few left the potential's cell as it was.", "In our tests the cohesive energies of 22 transition metals missed by 0.4 eV per atom on average, and a compound carries its elements' errors in proportion.", "The states at the Fermi level are averaged over about 0.1 eV.", "A label such as Sr1 counts that element's sites, in the structure's order.", "The formation energy is relative to fcc Sr (ferromagnetic in r²SCAN, unlike the real metal; the moments lower that metal by about 8 meV per Sr atom), fcc Ir, hcp Zn and α-Ga.", "Our list of phases has no other structure of this formula, so none was compared."], "structure": {"cell": {"a": 11.183, "b": 4.155, "c": 7.326, "beta": 90.46}, "sites": [["Sr", "2a", 0, 0, 0], ["Sr", "2a", 0.1105, 0, 0.5042], ["Ir", "2a", 0.2741, 0, 0.9934], ["Ir", "2a", 0.8326, 0, 0.5073], ["Zn", "2a", 0.376, 0, 0.3127], ["Zn", "2a", 0.3883, 0, 0.6875], ["Zn", "2a", 0.735, 0, 0.1929], ["Ga", "2a", 0.7267, 0, 0.8122]], "relaxed_in": "r²SCAN", "before_relaxation": {"source": "a calculated one from the Open Quantum Materials Database", "space_group": "Cm", "cell": {"a": 11.153, "b": 4.228, "c": 7.27, "beta": 90.3}, "sites": [["Sr", "2a", 0, 0, 0], ["Sr", "2a", 0.1202, 0, 0.5023], ["Ir", "2a", 0.276, 0, 0.992], ["Ir", "2a", 0.8404, 0, 0.5058], ["Zn", "2a", 0.3894, 0, 0.3106], ["Zn", "2a", 0.4009, 0, 0.6866], ["Zn", "2a", 0.7299, 0, 0.1928], ["Ga", "2a", 0.7247, 0, 0.8104]]}}, "values": {"formation_energy_eV_per_atom": -0.421, "energy_above_hull_meV_per_atom": 44, "cohesive_energy_eV_per_atom": 3.56, "band_gap_eV": 0.0, "states_at_fermi_level_per_eV_per_atom": 0.49, "unenhanced_sommerfeld_coefficient_mJ_per_K2_per_mol_of_atoms": 1.16, "density_g_per_cm3": 8.06, "volume_Å3_per_atom": 21.27, "magnetic_order": "none", "formation_energy_with_spin_orbit_eV_per_atom": -0.406, "band_gap_with_spin_orbit_eV": 0.0, "states_at_fermi_level_with_spin_orbit_per_eV_per_atom": 0.51, "dimensions_of_bonding": 3, "is_polar": true, "nearest_neighbours_Å": {"Ir–Ga": 2.52, "Ir–Zn": 2.54, "Sr–Ir": 3.07}, "neighbours": {"Sr1": "3 Ir (1 at 3.07 and 2 at 3.27 Å), 7 Zn at 3.29 to 3.63 Å, 3 Ga (1 at 3.34 and 2 at 3.56 Å) and 2 Sr at 3.85 and 3.89 Å", "Sr2": "3 Ir (1 at 3.11 and 2 at 3.24 Å), 8 Zn at 3.29 to 3.62 Å, 2 Ga at 3.32 Å and 2 Sr at 3.85 and 3.89 Å", "Ir1": "2 Ga at 2.52 Å, 4 Zn (2 at 2.58 and 2 at 2.59 Å) and 3 Sr (1 at 3.07 and 2 at 3.27 Å)", "Ir2": "1 Ga at 2.54 Å, 5 Zn (3 at 2.54 and 2 at 2.57 Å) and 3 Sr (1 at 3.11 and 2 at 3.24 Å)", "Zn1": "3 Ir (2 at 2.57 and 1 at 2.59 Å), 3 Zn at 2.75 Å and 5 Sr (1 at 3.29, 2 at 3.40 and 2 at 3.62 Å)", "Zn2": "3 Ir (2 at 2.54 and 1 at 2.59 Å), 1 Zn at 2.75 Å, 2 Ga at 2.91 Å and 5 Sr (2 at 3.33, 1 at 3.38 and 2 at 3.51 Å)", "Zn3": "3 Ir (1 at 2.54 and 2 at 2.58 Å), 2 Zn at 2.75 Å, 1 Ga at 2.79 Å and 5 Sr (1 at 3.29, 2 at 3.39 and 2 at 3.63 Å)", "Ga": "3 Ir (2 at 2.52 and 1 at 2.54 Å), 3 Zn (1 at 2.79 and 2 at 2.91 Å) and 5 Sr (2 at 3.32, 1 at 3.34 and 2 at 3.56 Å)"}, "lowest_mixture_of_other_formulas": [{"formula": "SrIrZn3", "space_group": "P4/nmm", "share_of_atoms": 0.625, "formation_energy_eV_per_atom": -0.379, "structure_is_from": "OQMD"}, {"formula": "SrIrGa", "space_group": "P4/nmm", "share_of_atoms": 0.375, "formation_energy_eV_per_atom": -0.608, "structure_is_from": "OQMD"}], "energy_above_that_mixture_meV_per_atom": 44}, "notes_on_the_results": {"notes": ["DFT reaches this structure both by itself and after a learned potential has taken the relaxation's first steps. No distortion of lower symmetry was looked for, except any that an order of spins or orbitals brings, so the crystal may be unstable against one.", "No lower state came from starting with parallel or opposed spins."]}, "run_times": {"relaxation_and_ground_state": ["The learned potential PET-MAD, first guess at the structure, which DFT may not use (8 atoms): 18 s on 4 vCPUs (AMD EPYC).", "Our DFT code, r²SCAN single point, 7 runs (8 atoms): from 14 s (225 k-points, light settings) to 20 s (240 k-points, light settings) on 4 vCPUs (AMD EPYC), summing to 2.1 min.", "Our DFT code, r²SCAN single point, 9 runs: from 10 s (8 atoms, 225 k-points, spin-polarised, light settings) to 24 s (16 atoms, 120 k-points, spin-polarised, light settings) on 16 vCPUs (AMD EPYC), summing to 2.3 min.", "Our DFT code, r²SCAN relaxation, 2 runs (8 atoms): 17 s (225 k-points, 6 steps) and 25 s (540 k-points, 5 steps) on 16 vCPUs (AMD EPYC).", "Our DFT code, r²SCAN relaxation (8 atoms, 96 k-points, 4 steps): 26 s on 4 vCPUs (AMD EPYC).", "Our DFT code, r²SCAN single point with band energies (8 atoms, 288 k-points, bands at 353 k-points): 20 s on 16 vCPUs (AMD EPYC).", "Our DFT code, r²SCAN single point with density of states (8 atoms, 108 k-points, 864-point k-mesh for the density of states): 14 s on 16 vCPUs (AMD EPYC).", "Our DFT code, r²SCAN+SOC single point with density of states (8 atoms, 108 k-points, 864-point k-mesh for the density of states): 50 s on 16 vCPUs (AMD EPYC).", "Together these used 82 vCPU-minutes."]}}